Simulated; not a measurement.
{"formula": "HoMgIn", "space_group": "P-62m", "property": "surface energy and work function", "of": {"face": "(1 0 -1 0)", "terminations": ["Mg, with In at 0.59 Å beneath it as cut", "HoMgIn, with Mg at 1.56 Å beneath it as cut"]}, "method": {"name": "r²SCAN on a slab", "program": "our DFT code", "known_error": "In our r²SCAN tests, work functions were 0.2 eV too low on average and up to 0.7 (37 faces of 16 crystals), and five elements' mean surface energies within 21% of measurement; compounds' are untested."}, "notes": ["The surface stress is rough: in our test on one face of a metal, it went from 0.8 to 1.9 N/m with the mesh and the thickness.", "The cut breaks 11.5 Ho–Mg (3.65 Å), 8.6 Ho–In (3.21 to 3.25 Å), 8.6 Mg–In (2.89 to 2.94 Å), 5.8 Ho–Ho (3.83 Å) and 5.8 Mg–Mg (3.12 Å) bonds per nm², for the two new faces together.", "The slab's two sides differ, so its energy and stress are their means, and any pair of numbers is in the order of the terminations.", "The slab is bare and stoichiometric. A learned potential (PET-OMat) chose its cut and starting positions, from which r²SCAN relaxed it, with its middle held. A reconstruction may have been missed, and no other thickness was tried.", "The remaining notes are on the crystal's structure and ground state.", "Ho is calculated as trivalent, with its 4f electrons held in the core, so their moment and levels are left out. Its PAW file is pslibrary's, regenerated with an added f projector that was set by agreement with VASP."], "caution": "The crystal's structure or ground state is in some doubt; see the notes after the results.", "structure": {"cell": {"a": 7.469, "c": 4.644}, "sites": [["Ho", "3f", 0.4349, 0, 0], ["Mg", "3g", 0.7585, 0, 0.5], ["In", "1a", 0, 0, 0], ["In", "2d", "1/3", "2/3", 0.5]], "relaxed_in": "r²SCAN", "starting_structure": "a calculated one from the Materials Project", "slab": {"atoms": 18, "thickness_A": 12.9, "surface_cell": {"a": 4.64, "b": 7.47, "gamma": 90.0}}}, "values": {"mean_surface_energy_J_per_m2": 1.25, "work_function_eV": [3.95, 3.64], "mean_tensile_surface_stress_averaged_over_directions_N_per_m": 0.6, "outer_atoms_move_out_from_slab_middle_A": [{"Mg": 0.02}, {"Ho": -0.21, "Mg": -0.1, "In": 0.09}]}, "ground_state": {"method": "r²SCAN", "program": "our DFT code", "energy_above_hull_meV_per_atom": 0, "magnetic_order_without_4f_moments": "none"}, "notes_on_the_results": {"notes": ["Another cut of this face gives 1.22 J/m², as the mean of its two sides.", "The remaining notes are on the crystal's structure and ground state.", "Learned potentials relaxed some other structures of this formula and put them higher, and DFT didn't calculate them, so one may still be lower."]}, "run_times": {"this_property": ["The learned potential PET-OMat, first guess at the structure, which DFT may not use (9 atoms): 9 s on 4 vCPUs (AMD EPYC).", "The learned potential PET-OMat, screening and relaxations of candidate slabs, 3 runs (at most 112 atoms): from 21 s (1 face) to 4.8 min (11 faces) on 16 vCPUs (AMD EPYC), summing to 6.0 min.", "Our DFT code, r²SCAN relaxation in a fixed cell, 4 runs (cell with vacuum): from 24 s (18 atoms, 40 k-points, 5 steps) to 59 s (36 atoms, 25 k-points, 4 steps) on 16 vCPUs (AMD EPYC), summing to 2.4 min.", "Our DFT code, r²SCAN single point, 4 runs (cell with vacuum): from 35 s (27 atoms, 64 k-points) to 1.8 min (36 atoms, 49 k-points) on 16 vCPUs (AMD EPYC), summing to 3.9 min.", "Our DFT code, r²SCAN single point, 3 runs (9 atoms): from 30 s (896 k-points) to 2.7 min (1,127 k-points) on 4 vCPUs (AMD EPYC), summing to 5.4 min.", "Together these used 3.6 vCPU-hours.", "These runs were for 4 cuts of its faces together."]}}